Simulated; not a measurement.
{"formula": "Zr3VCo8", "space_group": "R3m", "property": "magnetocrystalline anisotropy and orbital moments", "method": {"name": "r²SCAN with spin–orbit coupling, in the projected form, by second variation, summed by tetrahedra, without the spins' canting", "program": "dft", "known_error": "On 20 ferromagnetic metals in our tests, given their measured structures and orders, it had the measured easy direction for 16 and the anisotropy constant within a factor of two for 10, but another order can reverse its sign. r²SCAN has no unique form for spins that can tilt. On 60 random magnets with small cells, in the DFT code but with smearing, older PAW data and coarser k-meshes, the spin–orbit part in its multicollinear form, which we trust less, differed from the projected form's by a median of 21%, and had the other sign for 6."}, "notes": ["The anisotropy is for 0 K, and includes the dipolar energy. We haven't tested the orbital moments against measurements.", "An element's sites are numbered as they come in the structure.", "The remaining notes are on the crystal's structure and ground state.", "r²SCAN puts the magnetic metals Cr, Fe and Co too low in energy beside many of their compounds, so one that has been made can seem unstable, most of all where that element is among its competing phases.", "r²SCAN can give a metal moments that are too large, or that the real one lacks, and can choose the wrong order."], "caution": "Some of these results are doubtful; see the notes after them.", "values": {"anisotropy_constant_MJ_per_m3": 0.029, "anisotropy_energy_meV_per_magnetic_atom": 0.0032, "easy_axis": "c", "direction_is_clear_of_the_k_point_error": false, "spin_magnetisation_T": 0.76, "orbital_moments_μB": {"spins along c": {"Zr1": -0.011, "Zr2": -0.021, "Zr3": -0.021, "V": -0.016, "Co1": 0.082, "Co2": 0.08, "Co3": 0.065, "Co4": 0.063}, "spins along a": {"Zr1": -0.015, "Zr2": -0.021, "Zr3": -0.017, "V": -0.014, "Co1": 0.066, "Co2": 0.064, "Co3": 0.073, "Co4": 0.068}}}, "structure": {"cell": {"a": 4.848, "c": 23.82}, "sites": [["Zr", "3a", 0, 0, 0], ["Zr", "3a", 0, 0, 0.1283], ["Zr", "3a", 0, 0, 0.5111], ["V", "3a", 0, 0, 0.6312], ["Co", "3a", 0, 0, 0.3169], ["Co", "3a", 0, 0, 0.8175], ["Co", "9b", 0.1674, 0.8326, 0.4003], ["Co", "9b", 0.1673, 0.8327, 0.9008]], "relaxed_in": "r²SCAN", "starting_structure": "a calculated one from the Alexandria database"}, "ground_state": {"method": "r²SCAN", "program": "dft", "energy_above_hull_meV_per_atom": 59, "magnetic_order": "ferromagnetic"}, "notes_on_the_results": {"notes": ["Spin–orbit coupling is added to the collinear state by second variation. In r²SCAN the spin moments within atomic spheres are Zr1 −0.19, Zr2 −0.41, Zr3 −0.27, V 1.75, Co1 1.53, Co2 1.29, Co3 1.40, Co4 1.34 μB. The magnetic atoms are taken to be those of V, Co1, Co2, Co3 and Co4.", "The easy axis comes out as c. Spins at right angles to it, along a, cost 0.0032 meV per magnetic atom more, so K = 0.0289 MJ/m³, to within about 0.0298 from the k-points and how they are summed. K is too near its error, so which direction is easier isn't settled.", "In meV per magnetic atom, the energy along a less that along c is made of +0.0039 from spin–orbit coupling in second variation with smearing, +0.0006 from removing the smearing and −0.0013 from the dipolar fields between the atoms (without a sample's shape). Half the change in each element's spin–orbit energy is Zr +0.0108, V −0.0017, Co −0.0053. That splits what two elements cause together equally between them, and would add up to the first part if second order were exact.", "Orbital moments are means over a site's atoms, projected on orthogonalised (Löwdin) atomic orbitals, in second variation, and positive where parallel to the atom's spin.", "The anisotropy field 2|K|/M would be 0.095 T and the hardness 0.25, but no field, magnetic hardness or energy product is given as a value, since K's sign isn't settled.", "The dipolar part is summed over the spin density of the run without spin–orbit coupling. It leaves out each atom's field on itself, taking an atom to be all the points that lie nearest to it.", "In its projected form, r²SCAN sees the spin density only along the direction that is being tested, so a tilt of the spins away from that direction has no exchange field. Symmetry lets the spins cant when they lie along some of these directions. The projected form leaves out the energy of that canting, which can exceed the whole anisotropy, and reverse its sign.", "The finest k-mesh has 2,048 points. The directions' energies are summed on it by tetrahedra, which have no smearing but converge more slowly with the k-mesh. The density, the spin and orbital moments and the elements' shares have a Gaussian smearing of 0.1 eV. The PAW data and the cutoff, of 561 eV, are the defaults of the DFT code."]}, "run_times": {"this_property": ["r²SCAN single point (12 atoms, 256 k-points, spin-polarised): 60 s on 4 vCPUs (Intel Xeon).", "NumPy and SciPy, dipolar sum over the spin density: 8 s on 4 vCPUs (Intel Xeon).", "r²SCAN single point with force-theorem magnetic anisotropy, continued from the converged state (12 atoms, 256 k-points, 2,048-point k-mesh for the non-self-consistent bands, spin-polarised): 9.5 min on 4 vCPUs (Intel Xeon).", "Together these used 42 vCPU-minutes."]}}